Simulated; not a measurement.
{"formula": "NbNi2B4", "space_group": "Immm", "property": "electric field gradients and quadrupole couplings", "method": {"name": "r²SCAN", "program": "our DFT code", "known_error": "In our tests on 74 crystals, 83 quadrupole couplings of various elements lay typically 10% from the measured ones, and within 25% four times in five, though small ones can be far off."}, "notes": ["The gradients are for atoms at rest. Vzz is the tensor's principal value of largest size. A coupling is the size of eQVzz/h, for the isotope's tabulated quadrupole moment Q (Stone, IAEA, INDC(NDS)-0833, 2021). A site's number counts its element's sites in the structure's order.", "The gradient at Ni is less sure than the known error says. In our repeats of gradients over 0.3 × 10²¹ V/m² that passed our other checks, our DFT code's and VASP's sizes differed by over a quarter at 17 of 48 sites of Ni and 12 of 44 of Ir, against 4% of all others."], "caution": "Some of these results are doubtful; see the notes after them.", "values": {"sites": {"Nb": {"Vzz_1e21_V_per_m2": -4.86, "asymmetry": 0.3, "isotope": "93Nb", "quadrupole_coupling_size_MHz": 37.6, "highest_NQR_line_MHz": 6.22}, "Ni": {"Vzz_1e21_V_per_m2": -3.43, "asymmetry": 0.84, "isotope": "61Ni", "quadrupole_coupling_size_MHz": 13.4, "highest_NQR_line_MHz": 7.47}, "B1": {"Vzz_1e21_V_per_m2": -0.54, "asymmetry": 0.59, "Vzz_axis": "along a", "isotope": "11B", "quadrupole_coupling_size_MHz": 0.531, "highest_NQR_line_MHz": 0.281}, "B2": {"Vzz_1e21_V_per_m2": 0.53, "asymmetry": 0.35, "Vzz_axis": "along b", "isotope": "11B", "quadrupole_coupling_size_MHz": 0.52, "highest_NQR_line_MHz": 0.265}}}, "structure": {"cell": {"a": 3.035, "b": 3.183, "c": 12.468}, "sites": [["Nb", "2a", 0, 0, 0], ["Ni", "4j", 0.5, 0, 0.1884], ["B", "4i", 0, 0, 0.4256], ["B", "4j", 0.5, 0, 0.3535]], "relaxed_in": "r²SCAN", "starting_structure": "a calculated one from the Alexandria database"}, "ground_state": {"method": "r²SCAN", "program": "our DFT code", "energy_above_hull_meV_per_atom": 34, "magnetic_order": "none"}, "notes_on_the_results": {"notes": ["By Löwdin's projections, B1's p orbital along the axis of Vzz holds 0.90 electrons, and the two across it 0.89 each on average; B2's p orbital along the axis of Vzz holds 0.89 electrons, and the two across it 0.91 each on average. These counts move charge from anions to cations, so they compare only between sites with like neighbours, and to about 0.03 electron. In our tests an imbalance of under 0.2 electron followed the gradient poorly.", "At Nb and Ni, a coarser mesh of k-points may change the gradient by up to a quarter, or by 0.04 × 10²¹ V/m² where it is small.", "Where the asymmetry is near 1, Vzz's sign and axis say little."]}, "run_times": {"this_property": ["Our DFT code, r²SCAN single point with electric field gradients, 2 runs (7 atoms): 9 s (3,087 k-points) and 16 s (6,561 k-points) on 16 vCPUs (AMD EPYC).", "Our DFT code, r²SCAN single point (7 atoms, 1,600 k-points): 21 s on 4 vCPUs (AMD EPYC).", "Together these used 8.1 vCPU-minutes."]}}